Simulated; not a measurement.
{"formula": "(NH4)3Ga2(PO4)3", "space_group": "C2/c", "property": "elastic stiffness", "method": {"name": "r²SCAN, from the stresses under small strains with the atoms relaxed, at 0 K", "program": "dft", "known_error": "In our tests of r²SCAN on semiconductors and insulators without moments, the bulk modulus was typically 6% from the measured one (167 crystals), and the shear modulus 4%, mostly too high (57)."}, "notes": ["The remaining notes are on the crystal's structure and ground state.", "The gap in r²SCAN is typically 20 to 30% too narrow, by our tests."], "caution": "Some of these results are doubtful; see the notes after them.", "values": {"bulk_modulus_GPa": null, "shear_modulus_GPa": null, "young_modulus_GPa": null, "poisson_ratio": null, "elastically_stable": null, "elastic_constants_GPa": null, "density_g_per_cm3": 2.74}, "measured": ["Measured on (NH4)3Ga2(PO4)3 (monoclinic): density 2.732 g/cm³ (calculated from X-ray cell).", "Measured on (NH4)3Ga2(PO4)3 (monoclinic): density 2.73 g/cm³ (calculated from X-ray cell)."], "structure": {"cell": {"a": 13.373, "b": 10.222, "c": 9.063, "beta": 110.59}, "sites": [["N", "4e", 0, 0.0975, 0.25], ["N", "8f", 0.1112, 0.2047, 0.9605], ["H", "8f", 0.0415, 0.0347, 0.1998], ["H", "8f", 0.0322, 0.1758, 0.9351], ["H", "8f", 0.0527, 0.1548, 0.3335], ["H", "8f", 0.1125, 0.2568, 0.864], ["H", "8f", 0.1379, 0.2655, 0.0569], ["H", "8f", 0.1592, 0.1228, 0.978], ["Ga", "8f", 0.1669, 0.4249, 0.5781], ["P", "4e", 0, 0.505, 0.25], ["P", "8f", 0.2083, 0.1246, 0.6613], ["O", "8f", 0.0508, 0.4121, 0.3913], ["O", "8f", 0.0805, 0.404, 0.715], ["O", "8f", 0.0925, 0.1023, 0.6443], ["O", "8f", 0.2147, 0.4139, 0.1713], ["O", "8f", 0.2315, 0.0444, 0.5336], ["O", "8f", 0.2369, 0.2702, 0.6548]], "relaxed_in": "r²SCAN", "starting_structure": "a calculated one from the Materials Project"}, "ground_state": {"method": "r²SCAN", "program": "dft", "energy_above_hull_meV_per_atom": 0, "magnetic_order": "none"}, "notes_on_the_results": {"notes": ["A strain of about 1% moves atoms by up to 0.45 Å, too far for the stresses to be taken as linear in it, so there are no reliable elastic constants. The crystal is very soft along that motion, or unstable. Atoms of the site H3, counting that element's sites in the structure's order, move furthest, one of them roughly along [111], under the strain ε₂ = −1%, ε₄ = +1.5% (x along a and y in the plane of a and b).", "A linear fit to the stresses all the same gives, in GPa, C₁₁ = 93.7, C₁₂ = 40.6, C₁₃ = 44.6, C₂₂ = 87.5, C₂₃ = 73.2, C₃₃ = 132, C₄₄ = 17.4, C₅₅ = 34.2, C₆₆ = 21.2, C₁₅ = −11.2, C₂₅ = 12.7, C₃₅ = −4.5, C₄₆ = −0.2 (atoms relaxed under strains of about 1%, x along a and y in the plane of a and b). Hill's mean of those gives a bulk modulus of 67.5 GPa and a shear modulus of 22.4 GPa. These numbers may be far off, and don't count as results."]}, "run_times": {"this_property": ["r²SCAN relaxation in a fixed cell for the elastic constants, 8 runs (64 atoms, 36 k-points): from 33 s (6 steps) to 84 s (11 steps) on 16 vCPUs (AMD EPYC), summing to 7.0 min."]}}